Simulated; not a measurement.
{"material": "amorphous C₈₅Si₁₅ at 2.808 g/cm³", "nominal_atomic_percent": {"C": 85.0, "Si": 15.0}, "how_its_cells_were_made": "Learned potentials (NEPs) cooled 6 melts of about 100 atoms (starting temperature 4700 to 5000 K) at 160 to 690 K/ps, at the stated density. Of several coolings of each, the amorphous one of lowest energy was annealed by the learned potential PET-MAD. The amorphous ones were 5 from NEP89. VASP, in r²SCAN+rVV10 without spin, then relaxed each glass's atoms at 0 K. Springs hindered gas molecules from forming while it was hot. The density is an input. So fast a quench leaves far more dangling bonds than a real film has, and the composition may really crystallise or unmix.", "remarks": ["Some of these results are doubtful; see the notes after them."], "cell": "Number 1 of 5. One cell's values scatter about the glass's.", "atoms_in_the_cell": {"C": 85, "Si": 15}, "structure": {"method": "A learned potential's quench, last relaxed in r²SCAN+rVV10 by our DFT code.", "cubic_cell_side_angstrom": 9.483, "positions_angstrom": {"C": [[7.79, 8.56, 1.74], [7.44, 9.01, 4.25], [6.94, 0.56, 5.01], [1.53, 3.33, 5.97], [1.22, 4.86, 8.44], [6.22, 7.71, 7.15], [7.46, 5.37, 1.51], [4.42, 6.77, 2.95], [6.56, 1.48, 7.51], [4.63, 1.93, 2.26], [2.05, 8.28, 0.71], [4.07, 4.98, 8.16], [5.4, 5.93, 0.34], [8.57, 6.11, 1.78], [0.44, 6.16, 8.74], [8.3, 9.28, 7.1], [2.6, 8.76, 4.35], [6.94, 8.69, 2.95], [6.14, 5.93, 1.56], [6.07, 1.5, 4.2], [4.61, 6.89, 9.19], [6.84, 2.85, 3.61], [6.02, 3.99, 4.19], [2.94, 3.68, 6.2], [3.71, 4.15, 5.15], [4.64, 3.68, 0.65], [7.52, 0.97, 6.39], [3.67, 1.24, 4.82], [1.56, 7.06, 2.94], [7.78, 3.54, 9.24], [8.24, 2.77, 4.1], [4.28, 1.31, 7.76], [5.61, 8.74, 1.02], [7.76, 3.91, 1.33], [8.48, 4.5, 6.19], [8.29, 0.6, 1.78], [2.46, 7.55, 1.84], [4.93, 3.47, 4.83], [5.43, 0.57, 7.58], [5.26, 4.64, 9.14], [4.35, 8.11, 0.56], [9.17, 3.78, 1.99], [6.83, 2.85, 1.98], [2.32, 7.31, 4.24], [6.87, 8.46, 0.56], [3.56, 3.73, 7.55], [2.62, 1.55, 3.7], [3.24, 3.57, 0.52], [0.15, 5.2, 2.1], [1.26, 5.6, 2.76], [6.48, 6.49, 6.43], [6.49, 4.02, 8.39], [2.07, 4.64, 3.43], [1.96, 0.22, 3.54], [4.03, 6.44, 7.95], [3.53, 9.34, 5.22], [4.32, 6.53, 5.43], [9.26, 3.17, 3.36], [0.87, 9.38, 2.75], [4.84, 2.05, 4.87], [3.08, 8.77, 9.45], [2.55, 2.76, 1.42], [2.74, 4.31, 8.76], [3.59, 7.08, 6.63], [8.6, 6.39, 8.35], [3.81, 7.42, 1.86], [0.35, 7.97, 2.88], [0.16, 0.85, 2.01], [3.27, 2.02, 2.39], [5.45, 0.94, 2.96], [5.3, 8.75, 7.03], [8.91, 7.57, 1.73], [3.9, 8.6, 6.51], [1.26, 0.92, 7.26], [5.66, 6.17, 2.86], [5.92, 2.86, 7.64], [7.32, 1.54, 1.41], [0.73, 2.36, 6.89], [3.57, 6.45, 4.15], [4.56, 2.66, 7.71], [3.14, 5.02, 4.12], [5.58, 6.11, 5.37], [5.74, 9.2, 2.43], [6.23, 5.49, 4.13], [5.35, 2.89, 1.55]], "Si": [[7.87, 5.93, 5.06], [7.56, 8.01, 8.33], [0.76, 2.43, 1.19], [7.44, 5.28, 7.46], [1.73, 6.96, 6.04], [0.48, 8.9, 6.32], [2.89, 0.21, 7.83], [0.16, 3.29, 8.61], [0.78, 4.93, 6.54], [0.44, 7.82, 0.1], [1.46, 3.06, 4.1], [7.55, 1.68, 9.14], [8.55, 2.57, 5.92], [9.38, 0.39, 8.49], [8.92, 7.96, 4.53]]}}, "density": {"method": "It's an input.", "g_per_cm3": 2.81}, "pressure": {"method": "The static pressure at that density, in r²SCAN+rVV10 by our DFT code.", "known_error": "It was within 1.5 GPa of VASP's in 19 films. It depends on the quench, and isn't a prediction of a deposited film's stress.", "gpa": 6.5}, "thermal_conductivity": {"method": "Calculated by the harmonic theory of Allen and Feldman, in r²SCAN+rVV10 without spin, by our plane-wave PAW DFT code. That relaxed the cell's atoms again at its volume, to 0.003 eV/Å, and found its force constants by perturbation theory, at 500 eV and the k-point (¼, ¼, ¼). They were interpolated to 4×4×4 wavevectors. The long-ranged forces of the Born charges are left out in this cell, where the filled and empty levels at that k-point, which may be a defect's, lie within 0.5 eV, and the levels there are smeared by 0.05 eV. A mode's diffusivity sums its couplings to the others by the heat flux, and we gave that sum's delta function a Gaussian's standard deviation of 2.5 meV, which is four spacings of the lower half of the modes. The modes have Bose–Einstein statistics, and the structure is frozen at every temperature. Anharmonicity, the long free paths of sound waves, any electrons' heat and a film's interfaces are left out.", "known_error": "It failed its check, and can read far too low. For 17 films of silicon nitride, silicon and carbon at room temperature, it gave a median 0.7 of the measured value, and 0.4 to 1.0 for eight in ten. It told them apart no better than one constant does. Hydrogenated silicon came out at a third of the measured value, and a bulk diamond-like carbon at under a tenth. Three carbon films read 0.8 to 1.5 at room temperature, and 0.4 to 0.9 at 100 K.", "cautions": ["Some of these results are doubtful; see the notes after them."], "at_300_k_w_per_m_k": 1.56, "along_x_y_and_z_at_300_k_w_per_m_k": [1.68, 1.63, 1.38], "by_temperature_w_per_m_k": {"100 K": 0.475, "150 K": 0.819, "200 K": 1.12, "250 K": 1.37, "300 K": 1.56, "400 K": 1.84, "500 K": 2.02, "600 K": 2.13}, "notes_on_the_results": {"cautions": ["In this cell, halving or doubling the Gaussian changes the value at 300 K by 12%.", "In this cell, halving or doubling the Gaussian changes the value at 100 K by 33%."]}}, "notes_on_the_results": {"remarks": ["1 of the 6 melts ended with crystallites or stacked layers, and is left out."]}, "run_times": ["r²SCAN+rVV10 relaxation, perturbation theory and Allen–Feldman sums in our DFT code (100 atoms): 351 s on 16 vCPUs (AMD EPYC)."]}